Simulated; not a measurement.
{"formula": "La5Co2Au2", "space_group": "P-1", "property": "Mössbauer parameters", "of": {"nucleus": "197Au"}, "method": {"name": "r²SCAN", "program": "dft", "known_error": "Those of linear gold(I) were 11 to 38% too small, and those of square-planar gold(III) up to 1.9 mm/s off, most of all where the measured one is near zero. These runs use the DFT code's usual PAW data, as the ground state did."}, "notes": ["The hyperfine field rests on the calculated magnetic order, leaves out its orbital and dipolar parts, which can be as large, and isn't given as a value. It has hardly been tested at this nucleus, and may be several times off.", "Spin–orbit coupling is left out, which can move the gradients at and beside Au. In our tests it moved some heavy elements' by next to nothing, and Bi's in Bi₂Se₃ by over half.", "The gradients are those of the magnetic state, whose order, uneven filling of the orbitals or slight distortion can give a site a gradient or an asymmetry that the structure's symmetry forbids.", "The line was fitted to shifts from −1.47 to +2.45 mm/s, so one outside that range may be further off.", "The remaining notes are on the crystal's structure and ground state.", "r²SCAN puts the magnetic metals Cr, Fe and Co too low in energy beside many of their compounds, so one that has been made can seem unstable, most of all where that element is among its competing phases.", "r²SCAN can give a metal moments that are too large, or that the real one lacks, and can choose the wrong order."], "values": {"sites": {"Au1": {"isomer_shift_mm_per_s": null, "quadrupole_splitting_mm_per_s": -2.46, "Vzz_1e21_V_per_m2": -21.3, "asymmetry": 0.73, "Vzz_axis": "at 68° to its shortest bond (to La)", "contact_hyperfine_field_T": null}, "Au2": {"isomer_shift_mm_per_s": null, "quadrupole_splitting_mm_per_s": -2.44, "Vzz_1e21_V_per_m2": -20.9, "asymmetry": 0.79, "Vzz_axis": "at 69° to its shortest bond (to La)", "contact_hyperfine_field_T": null}}}, "structure": {"cell": {"a": 7.635, "b": 7.696, "c": 8.712, "alpha": 90.15, "beta": 111.36, "gamma": 90.01}, "sites": [["La", "1a", 0, 0, 0], ["La", "1e", 0.5, 0.5, 0], ["La", "2i", 0.0563, 0.3237, 0.7116], ["La", "2i", 0.2291, 0.8226, 0.7598], ["La", "2i", 0.2717, 0.3212, 0.2394], ["La", "2i", 0.4409, 0.8231, 0.288], ["Co", "2i", 0.1042, 0.602, 0.9968], ["Co", "2i", 0.3968, 0.1007, 0.0074], ["Au", "2i", 0.17, 0.0277, 0.436], ["Au", "2i", 0.33, 0.5256, 0.5654]], "relaxed_in": "r²SCAN", "starting_structure": "a calculated one from the Alexandria database"}, "ground_state": {"method": "r²SCAN", "program": "dft", "energy_above_hull_meV_per_atom": 93, "magnetic_order": "antiferromagnetic"}, "notes_on_the_results": {"notes": ["The parameters are for atoms at rest. Velocities are for the γ ray of 77.3 keV. The splitting has the sign of eQVzz, for the ground level's tabulated quadrupole moment Q of +547 mb (Stone, IAEA, INDC(NDS)-0833, 2021). A site's number counts its element's sites in the structure's order.", "At Au1 the isomer shift comes out as +7.34 mm/s.", "At Au1 the calculation gives a contact hyperfine field of size 3.3 T.", "At Au2 the isomer shift comes out as +7.34 mm/s.", "At Au2 the calculation gives a contact hyperfine field of size 10.9 T.", "By Löwdin's projections in the DFT code, Au1's d orbitals hold 9.58 electrons, and dxy + dx²−y² − (dxz + dyz)/2 − dz² is 0.00, with z along the axis of Vzz; Au2's d orbitals hold 9.58 electrons, and dxy + dx²−y² − (dxz + dyz)/2 − dz² is +0.01, with z along the axis of Vzz. These counts move charge from anions to cations, so they compare only between sites with like neighbours, and to about 0.03 electron. A positive imbalance makes Vzz more positive, but uneven p orbitals, which aren't counted, often outweigh it.", "The isomer shift is against a source in Pt, from the density at the nucleus by a straight line that is fitted to the measured shifts of 12 sites. It misses those by nearly a fifth of their range, so the shift isn't given as a value.", "The remaining notes are on the crystal's structure and ground state.", "The crystal's structure is within 0.1 Å of space group P2_1/c.", "The crystal's relaxation began in space group Cmce with 18 atoms in the primitive cell, and didn't keep that symmetry."]}, "run_times": {"this_property": ["r²SCAN single point with electric field gradients (36 atoms, 120 k-points, spin-polarised): 2.3 min on 60 vCPUs (Intel Xeon).", "r²SCAN single point with electric field gradients on a coarser k-mesh as a check (36 atoms, 72 k-points, spin-polarised): 14 min on 16 vCPUs (Intel Xeon).", "r²SCAN single point (36 atoms, 96 k-points, spin-polarised): 21 min on 16 vCPUs (Intel Xeon).", "Together these used 11 vCPU-hours."]}}